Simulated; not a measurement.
{"series": "Scattering at Mo(110), with roughness on the atoms' scale", "what_changes": "the roughness", "about": "These values are gathered from the members' own records, and the series may have further members that aren't given here. A pair of members is compared in the methods that have both. The methods disagree on it if two put it in opposite orders, each by more than any stated margin, and it's otherwise too close to tell if one is within that margin. Signs are counted likewise. A percentage is null where the mean size is within the margin. Agreement between methods doesn't show that they're right.", "quantities": [{"quantity": "drift_lost", "methods_and_checks": ["Plane-wave PAW DFT in the DFT code gave the probabilities with which the face reflects each Bloch state at the Fermi level of a half-infinite crystal into each other one. Boltzmann's equation then gave what that costs a current along the face, with the crystal's own band velocities and one mean free path for all states. Nothing is fitted. Structures were relaxed in r²SCAN (with rVV10 under a sheet), in cells about 1 nm wide, but for steps and ordered layers. A learned potential first relaxed any defects and roughness, and annealed or melted any cover that was laid at random, which may have ordered. All methods share those structures. Faces and their endings were chosen by their geometry, and not by their energies. drift_lost is 0 for a face that keeps every electron's velocity along it, and 1 for a diffuse one, and it passes 1 where electrons are turned back. One minus it is the specularity that gives a thick film the same resistivity under Fuchs' boundary condition on this crystal's own Fermi surface. That isn't the one that the free-electron formula would fit, nor the share that keeps its wavevector. The added resistivity times the thickness is for one such face on a film that is much thicker than the mean free path, and doesn't depend on that path. Both are means over the current's directions in the face, unless one is named. A point defect's cross-section is the rise in drift_lost over the flat bare face's, times the area for each defect. The atoms are frozen. Left out are roughness on scales beyond the cell, any conduction by surface states or by a covering layer itself, collisions while an electron lingers at the face, and a thin film's own quantised bands. This method missed its lab check. The main method differed from 14 measured rises in resistivity of thin single-crystal films, of 6 elemental metals, by a factor of 1.8 on average (all too low), with a guessed roughness or cover and the other face diffuse. In the one magnet it was over fourfold too low. It differed from 12 measured effects of covering or roughening a face by a factor of 2.0 on average, and on differences between one metal's covers did hardly better than predicting none. Nearly all of those measurements are from one laboratory. No compound has a firm check. Earlier calculations of scattering at faces missed too. For adsorbates in eight small cells, a cutoff of 570 eV, a thicker slab and a denser self-consistent mesh each moved drift_lost by at most 1.5%, four times the summed k-points by at most 3% (but one bare face's by 7%), and a deeper and finer relaxation by at most 6%. Cells 1.5 times as wide moved it by at most 3% for four rough faces and by +13% for an oxidised one, and raised four lone adsorbates' cross-sections by 0 to 23%. A smearing of 0.2 eV can itself change a face's reflections. Quantum wave packets, in tight-binding models fitted to DFT, were run on wide unrelaxed films 4 to 10 nm thick, with a lifetime of 15 fs. Their rise over the bulk's resistivity was the following multiple of this model's for the same finite film: 1.07 to 1.4 for rough Cu(111) and Cu(100), 1.4 to 1.6 for rough Rh(111), 1.6 to 2.4 for rough Mo(100), 0.8 to 0.9 for flat Cu(111), 1.2 to 1.3 for flat Rh(111), and 1.6 to 1.9 for flat Mo(100). On flat Cu(100) they gave a rise of 2 to 4%, where this model gives under 0.5%."], "members": [{"member": "flat and bare", "r²SCAN": 0.106, "PBEsol": 0.108, "LAK": 0.093}, {"member": "a quarter of a further layer, on random sites", "note": "A whole layer of the conductor is 2.23 Å thick.", "r²SCAN": 0.728, "PBEsol": 0.744, "LAK": 0.72}, {"member": "half of a further layer, on random sites", "note": "A whole layer of the conductor is 2.23 Å thick.", "r²SCAN": 0.77, "PBEsol": 0.789, "LAK": 0.771}, {"member": "three quarters of a further layer, on random sites", "note": "A whole layer of the conductor is 2.23 Å thick. Its two samples' drift_lost differs by 0.06.", "r²SCAN": 0.672, "PBEsol": 0.692, "LAK": 0.669}, {"member": "about half of a further layer, on the sites nearest to one point", "note": "It has one in each 112 Å². A whole layer of the conductor is 2.23 Å thick.", "r²SCAN": 0.771, "PBEsol": 0.789, "LAK": 0.767}, {"member": "about one further layer's atoms, heaped two layers high about one point", "note": "It has one in each 112 Å². A whole layer of the conductor is 2.23 Å thick.", "r²SCAN": 0.768, "PBEsol": 0.774, "LAK": 0.777}, {"member": "half of a further layer, as a strip between two straight steps", "note": "A whole layer of the conductor is 2.23 Å thick. Its steps are about 12.9 Å apart.", "r²SCAN": 0.515, "PBEsol": 0.503, "LAK": 0.523}], "agreement": {"margin": 0.02, "all methods": {"on_each_member's_sign": {"agree": 7, "disagree": 0}, "on_each_pair's_order": {"agree": 18, "disagree": 0, "too_close_to_tell": 3}}, "PBEsol against r²SCAN": {"on_each_member's_sign": {"agree": 7, "disagree": 0}, "on_each_pair's_order": {"agree": 18, "disagree": 0, "too_close_to_tell": 3}, "mean_difference": 0.00986, "mean_absolute_difference_as_percent_of_the_mean_size": 2.1, "mean_absolute_difference_in_changes_between_members_as_percent_of_their_mean_size": 5.5}, "LAK against r²SCAN": {"on_each_member's_sign": {"agree": 7, "disagree": 0}, "on_each_pair's_order": {"agree": 18, "disagree": 0, "too_close_to_tell": 3}, "mean_difference": -0.00143, "mean_absolute_difference_as_percent_of_the_mean_size": 1.1, "mean_absolute_difference_in_changes_between_members_as_percent_of_their_mean_size": 4.0}}}]}